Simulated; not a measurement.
{"formula": "Mg2Pd4SnSb", "space_group": "R-3m", "property": "plasma frequency and Fermi velocity", "method": {"name": "r²SCAN", "program": "The DFT code and BoltzTraP2 26.3.1", "known_error": "In our tests on 28 metals, its plasma frequencies missed the measured ones by 13% in the median and were mostly too high, most of all in the magnets Fe and FeSn, at 1.7 and 2.6 times the measured."}, "notes": ["BoltzTraP2 interpolated the bands from 169 irreducible k-points. The sums over the Fermi surface are at 300 K, without spin–orbit coupling. The plasma frequency is Drude's, unscreened. All electrons are taken to have one mean free path λ, which isn't calculated. Correlations that make electrons heavier are left out."], "values": {"plasma_frequency_eV": 6.3, "rms_fermi_velocity_1e5_m_per_s": 8.7, "resistivity_times_mean_free_path_1e-16_ohm_m2": 11.1, "lowest_plasma_frequency_eV": 6.15, "highest_plasma_frequency_eV": 6.38, "resistivity_times_mean_free_path_along_best_axis_1e-16_ohm_m2": 10.8, "resistivity_times_mean_free_path_along_worst_axis_1e-16_ohm_m2": 11.7}, "structure": {"cell": {"a": 4.566, "c": 22.446}, "sites": [["Mg", "6c", 0, 0, 0.2507], ["Pd", "6c", 0, 0, 0.1241], ["Pd", "6c", 0, 0, 0.3742], ["Sn", "3a", 0, 0, 0], ["Sb", "3b", 0, 0, 0.5]], "relaxed_in": "r²SCAN", "starting_structure": "a calculated one from the Alexandria database"}, "ground_state": {"method": "r²SCAN", "program": "dft", "energy_above_hull_meV_per_atom": 25, "magnetic_order": "none"}, "notes_on_the_results": {"notes": ["The plasma frequency is 6.38 eV in the ab plane and 6.15 along c, with a root mean square of 6.30. On their own k-mesh, these sums have 0.34 states per eV and atom at the Fermi level.", "The resistivity times λ is 10.8 × 10⁻¹⁶ Ω m² in the ab plane and 11.7 along c, with a harmonic mean of 11.1."]}, "run_times": {"this_property": ["r²SCAN single point with band energies (8 atoms, 392 k-points, bands at 58 k-points): 16 s on 4 vCPUs (AMD EPYC).", "r²SCAN single point with band energies, 2 runs (8 atoms, 392 k-points): 7 s (bands at 169 k-points) and 14 s (bands at 320 k-points) on 16 vCPUs (AMD EPYC).", "BoltzTraP2, band interpolation and Boltzmann transport, 2 runs (8 atoms, 5 bands): 10 s (58 irreducible k-points) and 11 s (169 irreducible k-points) on 4 vCPUs (AMD EPYC).", "Together these used 8.1 vCPU-minutes."]}}